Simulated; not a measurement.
{"formula": "TiTeS", "space_group": "R-3m", "property": "one free layer's structure and bands, and the energy to peel it off the crystal", "method": {"name": "r²SCAN+rVV10", "program": "dft", "known_error": "In our tests its exfoliation energies lay within the wide scatter of measurements for three crystals and 35% under the one measurement for a fourth, and of gapless layers only graphene has been compared, whose work function it put 0.3 eV too low."}, "notes": ["The layer is polar, so its work functions are for its lower face and then its upper one, by the heights in its structure.", "The layer's values leave out spin–orbit coupling.", "The shortest contact between the crystal's layers is S–S.", "The layer was relaxed with about 14 Å of vacuum between its images, keeping its symmetry, and wasn't tested for distortions or unstable vibrations. Its cell is converged to about 0.3% by its stress, with any steps made between relaxations in fixed cells.", "The space group and the ground state are the bulk crystal's, as are the sizes of the errors in the later notes, though their warnings about the method hold for the layer too."], "structure": {"free_layer": {"layer_group_in_its_standard_setting": "p3m1", "cell": {"a": 3.595, "b": 3.595, "gamma": 120.0}, "columns": ["element", "x", "y", "height_Å"], "atoms": [["Ti", 0.3333, 0.6667, 0.334], ["Te", 0.6667, 0.3333, -1.536], ["S", 0.0, 0.0, 1.536]], "relaxed_in": "r²SCAN+rVV10"}, "bulk_crystal": {"cell": {"a": 3.589, "c": 38.314}, "sites": [["Ti", "6c", 0, 0, 0.0706], ["Te", "6c", 0, 0, 0.2139], ["S", "6c", 0, 0, 0.3723]], "relaxed_in": "r²SCAN+rVV10", "starting_structure": "a calculated one from the Alexandria database"}}, "values": {"exfoliation_energy_meV_per_Å2": 19.4, "exfoliation_energy_meV_per_atom": 72, "layer_band_gap_eV": 0.0, "layer_work_function_eV": [4.77, 5.1], "layer_step_in_vacuum_level_eV": 0.33, "layer_magnetic_order": "none", "layer_thickness_between_outermost_nuclei_Å": 3.07, "layer_strain_when_freed_percent": {"least": 0.1, "greatest": 0.3}, "layer_spacing_in_the_crystal_Å": 6.39, "shortest_contact_between_layers_Å": 3.64}, "ground_state": {"method": "r²SCAN+rVV10", "program": "dft", "energy_above_hull_meV_per_atom": 20, "magnetic_order": "none"}, "notes_on_the_results": {"notes": ["The remaining notes are on the crystal's structure and ground state.", "The crystal's relaxation began in space group C2/m with 6 atoms in the primitive cell, and ended within 0.03 Å of the higher symmetry of space group R-3m."]}, "run_times": {"this_property": ["r²SCAN+rVV10 single point, 8 runs (6 atoms, 1,536 k-points): 25 to 32 s each on 16 vCPUs (AMD EPYC), summing to 3.9 min.", "r²SCAN+rVV10 single point, 4 runs (3 atoms, 256 k-points, cell with vacuum): from 11 s to 26 s (spin-polarised) on 4 vCPUs (AMD EPYC), summing to 73 s.", "r²SCAN+rVV10 relaxation in a fixed cell, 3 runs (3 atoms, 256 k-points, cell with vacuum): from 10 s (3 steps) to 20 s (5 steps) on 4 vCPUs (AMD EPYC), summing to 41 s.", "r²SCAN+rVV10 single point with band energies (3 atoms, 256 k-points, bands at 138 k-points, cell with vacuum): 15 s on 4 vCPUs (AMD EPYC).", "Together these used 70 vCPU-minutes."]}}